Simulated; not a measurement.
{"formula": "BaPtSb", "space_group": "P6_3/mmc", "property": "optical response and colour of a metal", "method": {"name": "r²SCAN+rVV10", "program": "dft", "known_error": "In our tests on 21 metals, its reflectance near 633 nm missed the measured one by 4 percentage points in the median, but by 19 to 28 in copper, TiN and AuAl₂, and in an earlier test by 38 in VN."}, "notes": ["The spectrum is that of independent particles, without local fields or spin–orbit coupling. The free electrons' damping isn't calculated, but taken as 0.1 eV. The transitions between bands are smeared by 0.1 eV, and their lifetimes, which would smooth peaks and dips, are left out.", "The lowest plasmon is taken as the first energy at which ε₁ rises through zero with an ε₂ under 2, or under 5 if that zero is sharp. The strongest peak of energy loss can lie far higher."], "structure": {"cell": {"a": 4.552, "c": 9.817}, "sites": [["Ba", "2a", 0, 0, 0], ["Pt", "2c", "1/3", "2/3", 0.25], ["Sb", "2d", "1/3", "2/3", 0.75]], "relaxed_in": "r²SCAN+rVV10", "starting_structure": "a calculated one from the Alexandria database"}, "values": {"unscreened_plasma_energy_of_free_electrons_eV": 4.28, "least_unscreened_plasma_energy_over_polarisations_eV": 1.14, "polarisation_of_plasmon_and_onset": "across c", "lowest_plasmon_eV": 2.92, "interband_onset_eV": null, "width_of_clear_window_above_plasmon_eV": 0.0, "reflectance_percent": {"450 nm": 39, "550 nm": 47, "633 nm": 52, "650 nm": 54}, "permittivity_at_633_nm": {"ε1": -2.8, "ε2": 6.9}, "dip_in_reflectance": {"wavelength_nm": 410, "reflectance_percent": 17}, "interband_ε2": {"0.5 eV": 1.7, "0.75 eV": 4.1, "1 eV": 9.4, "1.25 eV": 25, "1.5 eV": 17, "2 eV": 6.3, "3 eV": 3.9, "5 eV": 6.1}, "plasmonic_quality_−ε1/ε2_at_633_nm": 0.4, "colour_CIELAB": {"L*": 74, "a*": -1, "b*": 11, "C*": 11}, "sunlight_absorbed_by_an_opaque_piece_percent": 50, "daylight_through_a_10_nm_film_percent": 47, "width_of_hyperbolic_range_eV": 0.45, "absorption_of_a_small_sphere_in_water_um2_per_um3": {"400 to 700 nm": 30, "700 to 1350 nm": 4.8}, "mean_interband_ε2_from_800_to_2500_nm": 12}, "ground_state": {"method": "r²SCAN+rVV10", "program": "dft", "energy_above_hull_meV_per_atom": 7, "magnetic_order": "none"}, "notes_on_the_results": {"notes": ["A reflectance is a flat surface's at normal incidence, and the colour is that of its mirror reflection in daylight. They and ε are means over polarisations. The film is free-standing, and the sunlight is AM1.5G. The sphere is far smaller than the wavelength, and a value for a range is a mean over photon energy. The dip is the lowest clear local minimum from 390 to 750 nm, and its place is only rough.", "The crystal is so anisotropic that the film is calculated from the whole tensor of ε, and not from its mean. The film's value is the daylight that passes through flat grains which are much wider than the wavelength, averaged over all their orientations, for unpolarised light that falls face on. A single crystal 10 nm thick would pass 42 to 53%, depending on its orientation. A film whose grains are far smaller than its thickness would pass 48%, by Bruggeman's effective medium. We haven't tested either model of the grains against a measured film, and grains of a size between them can give a value outside both.", "The free electrons' plasma energy is 4.28 eV (5.2 across c and 1.1 along c). The plasmon is given for light polarised across c, where the crystal conducts best. That polarisation's ε₁ first rises through zero at 0.96 eV, but with an ε₂ of 14 that is too damped to count as a plasmon. The lowest zero that is sharp, or has little loss, is the plasmon at 2.92 eV. By axis, the lowest plasmons are: 2.92 eV (a zero at 0.96 eV is too damped) across c and none under 8 eV (a zero at 0.33 eV is too damped) along c.", "Up to 8 eV, the mean ε₂ of the transitions between bands has local peaks of 25 at 1.3 eV and 8.9 at 3.8 eV. For light polarised across c, the ε₂ of the transitions between bands is already over 1 at 0.3 eV, the lowest energy that is looked at, so no onset is given. It is over 1 at the plasmon, so no clear window, in which it would stay under 1, opens there.", "At 633 nm, by axis, ε is −7.8 + 7.8i across c and 7.2 + 5.3i along c. Depending on the polarisation, it reflects 65% across c and 27% along c, a contrast of 38 points.", "Between 0.5 and 5 eV, a small sphere of it in water absorbs with its most prominent peak at 2.73 eV, where its cross-section for each volume is 55 μm² per μm³ and ε is −2.1 + 3.1i for the polarisation that absorbs most. The sphere's plasmon needs ε₁ near −3.5 and a small ε₂.", "From 0.38 eV to 0.83 eV the crystal is hyperbolic: ε₁ is negative for one polarisation and positive for another, and in both larger in size than ε₂. The loss matters least at 0.52 eV, where ε is −75 + 21i across c and 6.6 + 1.3i along c. Its lower end is set by the positive ε₁, and just beyond it ε is 2.1 + 2.5i along c. Its upper end is set by the negative ε₁, and just beyond it ε is −12 + 12i across c. The next widest such range is from 1.59 to 1.95 eV.", "The remaining notes are on the crystal's structure and ground state.", "The crystal lies 7 meV per atom above another structure of this formula, one from the Materials Project in space group P-6m2."]}, "run_times": {"this_property": ["r²SCAN+rVV10 single point with independent-particle optics (6 atoms, 500 k-points, 113 bands, k·p interpolation between the k-points): 65 s on 4 vCPUs (Intel Xeon)."]}}